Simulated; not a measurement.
{"formula": "LiZn(CO3)(OH)", "space_group": "Pmn2_1", "property": "vacancy", "of": {"defect": "Zn vacancy", "ends_as": "Li on Zn's site, 4.8 Å from a vacancy of Li", "charge": 0}, "method": {"name": "r²SCAN supercell, relaxed in a fixed cell", "program": "dft", "known_error": "In 25 pure metals the vacancy's energy was 0.3 eV from the measured one on average and up to 1.1 eV off, and five vacancies other than O's in compounds with a gap were 0.2 to 1.1 eV too low; no alloy or metallic compound was checked, and of magnetic compounds only two oxides, whose O vacancies were 0.3 and 0.9 eV too high."}, "notes": ["It is in a supercell of 96 atoms that repeats every 10.6 Å.", "In the compound the chemical potential of Zn is at most its element's, and wherever it is lower, the vacancy costs less by as much.", "Only the neutral defect was calculated, though in a crystal with a gap a charged one may cost less.", "The remaining notes are on the crystal's structure and ground state.", "The gap in r²SCAN is typically 20 to 30% too narrow, by our tests."], "caution": "Some of these results are doubtful; see the notes after them.", "values": {"formation_energy_with_its_atom_put_in_its_element_eV": 6.41, "the_same_with_no_atom_moved_eV": 7.26, "element_as": "hcp Zn (space group P6_3/mmc)", "change_of_net_moment_muB": null}, "structure": {"cell": {"a": 3.305, "b": 5.292, "c": 9.531}, "sites": [["Li", "2a", 0, 0.1668, 0], ["Zn", "2a", 0, 0.4295, 0.338], ["H", "2a", 0, 0.6283, 0.029], ["C", "2a", 0, 0.9413, 0.2715], ["O", "2a", 0, 0.1485, 0.1996], ["O", "2a", 0, 0.5258, 0.9436], ["O", "2a", 0, 0.728, 0.2079], ["O", "2a", 0, 0.9549, 0.4061]], "relaxed_in": "r²SCAN", "starting_structure": "a calculated one from the Open Quantum Materials Database"}, "ground_state": {"method": "r²SCAN", "program": "dft", "energy_above_hull_meV_per_atom": 0, "magnetic_order": "none"}, "notes_on_the_results": {"notes": ["Relaxing moves the nearest atoms: 4 O by under 0.01 Å on average. One Li atom moves into the empty site and leaves its own, so the defect is an antisite, 4.8 Å from a vacancy of Li. The distances that shorten by 0.4 Å or more, to under 3.6 Å, are 1 Li–O from 6.72 to 1.92 Å, 2 Li–O from 4.84 to 1.96 Å, 1 Li–O from 3.81 to 2.02 Å, 1 Li–Li from 6.15 to 3.03 Å, 1 Li–Li from 7.73 to 3.05 Å, 1 Li–Zn from 7.48 to 3.22 Å and 7 more, which may include new bonds.", "It has a moment of 0.40 μB. This cell's electrons don't divide between the spins in whole numbers, as a lone defect's would, so its moment is unsure. The crystal's gap in r²SCAN is 4.51 eV, and the vacancy leaves 2.0 empty states about 0.1 eV above the valence band.", "Many real oxides, nitrides and halides trap a hole on one or two anions beside a cation's vacancy, and a functional without exact exchange tends to spread it. So such a vacancy's empty levels may lie much deeper in the gap, and nothing here shows that it is a shallow acceptor.", "A learned potential (PET-OMat) gave DFT its first guess. It also pushed the atoms around this vacancy to look for other minima, and the lowest that it reached in that way led DFT to a higher form. Four further starting structures for DFT had a new bond between two of the vacancy's anions. Those gave no clearly lower form. The potential also relaxed nearby atoms of other elements into the empty site. Only its lowest result was a further starting structure for DFT, with one Li moved in from 4.8 Å away, though the nearest Li lies at 3.1 Å. That led to the lowest form. No run began with a new bond between the anions around the site that the Li left, which might lower the form with the moved Li. A form with the site still empty could persist behind a barrier, which wasn't calculated. Such a search can miss a still lower form. Also relaxed: the same site from a starting structure with bonded anions, 0.32 eV higher (its largest move is H's 1.72 Å); the same site from a pushed guess, 0.36 eV higher (its largest move is H's 1.86 Å and its shortest new contact is Li–O at 1.99 Å); the same site from the undistorted crystal, 0.46 eV higher (its largest move is O's 0.21 Å); the same site from its first guess, 0.50 eV higher; the same site from a starting structure with bonded anions, 1.18 eV higher. Part of that comparison is only on the relaxation's coarser k-points."]}, "run_times": {"this_property": ["The learned potential PET-OMat, relaxations of a supercell with a vacancy (95 atoms, 1 defect position): 5.5 min on 16 vCPUs (AMD EPYC).", "r²SCAN relaxation in a fixed cell, 13 runs (95 atoms, 9 k-points): from 30 s (7 steps) to 1.9 min (spin-polarised, 11 steps) on 16 vCPUs (AMD EPYC), summing to 14 min.", "r²SCAN single point, 29 runs (95 atoms, spin-polarised): from 31 s (9 k-points) to 1.9 min (3×3×3 k-mesh) on 16 vCPUs, summing to 24 min.", "r²SCAN single point, 2 runs (16 atoms): 10 s (54 k-points) and 18 s (162 k-points) on 4 vCPUs (AMD EPYC).", "r²SCAN relaxation in a fixed cell, 4 runs (9 k-points): from 26 s (95 atoms, 6 steps) to 5.7 min (95 atoms, spin-polarised, 5 steps) on 16 vCPUs (Intel Xeon), summing to 11 min.", "r²SCAN single point, 7 runs (95 atoms, 9 k-points, spin-polarised): 2.4 to 19 min each on 4 vCPUs (Intel Xeon), summing to 52 min.", "r²SCAN single point (95 atoms, 3×3×3 k-mesh, spin-polarised): 3.4 min on 16 vCPUs (Intel Xeon).", "Together these used 19 vCPU-hours.", "Its runs, timed or not, include those on the perfect crystal, but not any shared ones behind its element's energy.", "Besides those, the learned potential PET-OMat, relaxations with an atom of another element moved into the empty site: 15 min on 16 vCPUs (Intel Xeon), for 64 vacancies at once."]}}